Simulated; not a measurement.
{"formula": "La2CdIrO6", "space_group": "P2_1/c", "property": "relaxed structure and formation energy", "method": {"name": "r²SCAN", "program": "Our DFT code, and our DFT code for spin–orbit coupling, in r²SCAN's locally collinear form", "known_error": "On oxides and halides in our tests, it missed measured formation enthalpies by 0.07 eV per atom and volumes by 1% on average. Its competing phases and elements may have used any of our builds. Put on one zero, their energies agreed within 0.13 meV per atom in nine of ten, but about one magnetic run in fifty ended in another state."}, "notes": ["A learned potential took the relaxation's first steps, and DFT finished it. No distortion of lower symmetry was looked for, except any that an order of spins or orbitals brings, so the crystal may be unstable against one.", "The values with spin–orbit coupling rest on a further run, with no atom moved and the spins started along c. All the others leave it out. In our tests on six compounds, our DFT code and VASP differed by 0.01 eV per atom on average in the coupling's effect on the formation energy.", "The hull is built from a list of measured and predicted phases of these elements, in the same method. Most of those were relaxed by a learned potential and then loosely by DFT, which in a few left the potential's cell as it was.", "In our tests the cohesive energies of 22 transition metals missed by 0.4 eV per atom on average, and a compound carries its elements' errors in proportion.", "A label such as O1 counts that element's sites, in the structure's order.", "The formation energy is relative to double hcp La, hcp Cd, fcc Ir and O₂ molecules.", "Our list of phases has no other structure of this formula, so none was compared.", "Its gap is called direct or indirect in the zone of the magnetic cell, which is twice as large as the crystal's primitive cell and folds its bands.", "The magnetic orders were compared without spin–orbit coupling, which is strong on Ir, and can change which is lowest.", "r²SCAN can choose the wrong magnetic order, or give one to a crystal that really has none."], "caution": "Some of these results are doubtful; see the notes after them.", "structure": {"cell": {"a": 5.641, "b": 5.991, "c": 9.85, "beta": 125}, "sites": [["La", "4e", 0.27, 0.0659, 0.7483], ["Cd", "2a", 0, 0, 0], ["Ir", "2d", 0.5, 0, 0.5], ["O", "4e", 0.1541, 0.0398, 0.2663], ["O", "4e", 0.2561, 0.6852, 0.0553], ["O", "4e", 0.391, 0.2161, 0.0604]], "relaxed_in": "r²SCAN", "before_relaxation": {"source": "a calculated one from the Alexandria database", "space_group": "P2_1/c", "cell": {"a": 5.654, "b": 6.07, "c": 9.898, "beta": 124.49}, "sites": [["La", "4e", 0.2705, 0.0674, 0.749], ["Cd", "2a", 0, 0, 0], ["Ir", "2d", 0.5, 0, 0.5], ["O", "4e", 0.148, 0.0498, 0.2676], ["O", "4e", 0.2582, 0.6792, 0.0549], ["O", "4e", 0.3995, 0.2131, 0.0674]]}}, "values": {"formation_energy_eV_per_atom": -2.389, "energy_above_hull_meV_per_atom": 26, "cohesive_energy_eV_per_atom": 5.7, "band_gap_eV": 0.34, "gap_is_direct": false, "least_direct_gap_eV": 0.35, "density_g_per_cm3": 8.26, "volume_Å3_per_atom": 13.63, "magnetic_order": "antiferromagnetic", "kind_of_order_is_decided_in_this_method": false, "net_moment_μB_per_formula_unit": 0.0, "formation_energy_with_spin_orbit_eV_per_atom": -2.41, "band_gap_with_spin_orbit_eV": 0.45, "dimensions_of_bonding": 3, "is_polar": false, "nearest_neighbours_Å": {"Ir–O": 2.0, "Cd–O": 2.24, "La–O": 2.39}, "neighbours": {"La": "8 O at 2.39 to 2.88 Å [1 more O at 3.39 Å]", "Cd": "6 O (2 at 2.24, 2 at 2.25 and 2 at 2.32 Å) [CdO₆ octahedron]", "Ir": "6 O (2 at 2.00, 2 at 2.01 and 2 at 2.07 Å) [IrO₆ octahedron]", "O1": "1 Ir at 2.00 Å, 1 Cd at 2.25 Å and 2 La at 2.40 and 2.48 Å", "O2": "1 Ir at 2.07 Å, 1 Cd at 2.24 Å and 3 La (1 at 2.39, 1 at 2.68 and 1 at 2.84 Å)", "O3": "1 Ir at 2.01 Å, 1 Cd at 2.32 Å and 3 La (1 at 2.44, 1 at 2.65 and 1 at 2.88 Å)"}, "shortest_distances_of_other_pairs_Å": {"La–Cd": 3.29, "La–Ir": 3.3, "La–La": 3.95}, "lowest_mixture_of_other_formulas": [{"formula": "La5Ir2O12", "space_group": "C2/m", "share_of_atoms": 0.7, "formation_energy_eV_per_atom": -2.809, "structure_is_from": "Alexandria"}, {"formula": "CdO", "space_group": "Fm-3m", "share_of_atoms": 0.2, "formation_energy_eV_per_atom": -1.257, "structure_is_from": "the Materials Project"}, {"formula": "La3Ir3O11", "space_group": "Pn-3", "share_of_atoms": 0.089, "formation_energy_eV_per_atom": -2.205, "structure_is_from": "the Materials Project"}, {"formula": "Ir", "share_of_atoms": 0.011}], "energy_above_that_mixture_meV_per_atom": 26}, "notes_on_the_results": {"notes": ["Through its 8 O, La shares faces with 1 Cd and 1 Ir, edges with 4 La, 2 Cd and 2 Ir, and corners with 6 La, 1 Cd and 1 Ir. Through its 6 O, Cd shares faces with 2 La, edges with 4 La, and corners with 2 La and 6 Ir. Through its 6 O, Ir shares faces with 2 La, edges with 4 La, and corners with 2 La and 6 Cd.", "The magnetic order is undecided, since the lowest states are too close to rank with confidence.", "The gap depends on the order: in r²SCAN and on the same k-points, another state, with a net moment of 1.0 μB per formula unit, has a gap that is 0.13 eV narrower.", "Spin–orbit coupling changes the gap by at most a third, and on average narrows the direct gaps by under a third of the least one, so the bands are taken not to be inverted by it.", "Without a U, the gap in r²SCAN of a compound with moments on an open d shell can be several times too narrow.", "Spin–orbit coupling takes its largest spin moment from 0.47 to 0.11 μB.", "The two runs' gaps are 0.45 eV with the coupling and 0.35 eV without it. The gap with the coupling is given as it stands, so its difference from the ground state's own gap includes the change of PAW data. With the coupling, single spins ended up to 61° from their starting order and axis, so its changes include that.", "With spin–orbit coupling, Ir's spin density can point many ways within each atom, and r²SCAN has no unique form for that. The run with it takes the locally collinear form, which follows the spin's direction at each point. The gap and Ir's spin can depend strongly on that choice, and on the code. The projected form, which is our DFT code's default and takes only the spin along one axis, tends to give narrower gaps, and the multicollinear form wider ones. None is known to be the most accurate. We haven't tested this form's energies or densities of states against another code."]}, "run_times": {"relaxation_and_ground_state": ["The learned potential PET-MAD, first guess at the structure, which DFT may not use (20 atoms): 14 s on 4 vCPUs (AMD EPYC).", "Our DFT code, r²SCAN single point, 2 runs (20 atoms): 22 s (72 k-points, light settings) and 49 s (36 k-points, spin-polarised) on 4 vCPUs (Intel Xeon).", "Our DFT code, r²SCAN single point, 15 runs (spin-polarised): from 9 s (20 atoms, 72 k-points, light settings) to 42 s (40 atoms, 80 k-points) on 16 vCPUs (Intel Xeon), summing to 6.4 min.", "Our DFT code, r²SCAN relaxation (20 atoms, 72 k-points, spin-polarised, 9 steps): 54 s on 16 vCPUs (Intel Xeon).", "Our DFT code, r²SCAN single point with band energies, 3 runs (40 atoms, 80 k-points, spin-polarised): from 46 s (bands at 15 k-points) to 2.6 min (bands at 50 k-points) on 16 vCPUs (Intel Xeon), summing to 5.5 min.", "Our DFT code, r²SCAN single point with band energies (40 atoms, 24 k-points, bands at 16 k-points, spin-polarised): 55 s on 16 vCPUs (Intel Xeon).", "Our DFT code, r²SCAN+SOC single point with band energies (40 atoms, 24 k-points, bands at 16 k-points, with a search for the band edges over many further k-points): 12 min on 16 vCPUs (Intel Xeon).", "Together these used 7.1 vCPU-hours."]}}